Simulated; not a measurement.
{"formula": "YRhSn", "space_group": "P-62m", "property": "plasma frequency and Fermi velocity", "method": {"name": "r²SCAN", "program": "The DFT code and BoltzTraP2 26.3.1", "known_error": "In our tests on 28 metals, its plasma frequencies missed the measured ones by 13% in the median and were mostly too high, most of all in the magnets Fe and FeSn, at 1.7 and 2.6 times the measured."}, "notes": ["BoltzTraP2 interpolated the bands from 247 irreducible k-points. The sums over the Fermi surface are at 300 K, without spin–orbit coupling. The plasma frequency is Drude's, unscreened. All electrons are taken to have one mean free path λ, which isn't calculated. Correlations that make electrons heavier are left out."], "values": {"plasma_frequency_eV": 3.32, "rms_fermi_velocity_1e5_m_per_s": 3.94, "resistivity_times_mean_free_path_1e-16_ohm_m2": 20.1, "lowest_plasma_frequency_eV": 2.79, "highest_plasma_frequency_eV": 4.19, "resistivity_times_mean_free_path_along_best_axis_1e-16_ohm_m2": 12.9, "resistivity_times_mean_free_path_along_worst_axis_1e-16_ohm_m2": 27.7}, "structure": {"cell": {"a": 7.555, "c": 3.813}, "sites": [["Y", "3f", 0.4054, 0, 0], ["Rh", "1a", 0, 0, 0], ["Rh", "2d", "1/3", "2/3", 0.5], ["Sn", "3g", 0.7382, 0, 0.5]], "relaxed_in": "r²SCAN", "starting_structure": "a calculated one from the Materials Project"}, "ground_state": {"method": "r²SCAN", "program": "dft", "energy_above_hull_meV_per_atom": 0, "magnetic_order": "none"}, "notes_on_the_results": {"notes": ["The plasma frequency is 2.79 eV in the ab plane and 4.19 along c, with a root mean square of 3.32.", "The resistivity times λ is 27.7 × 10⁻¹⁶ Ω m² in the ab plane and 12.9 along c, with a harmonic mean of 20.1."]}, "run_times": {"this_property": ["r²SCAN single point with band energies, 2 runs (9 atoms, 270 k-points): 16 s (bands at 49 k-points) and 35 s (bands at 108 k-points) on 4 vCPUs (AMD EPYC).", "r²SCAN single point with band energies, 3 runs (9 atoms, 270 k-points): from 22 s to 35 s (both of those: bands at 320 k-points) on 16 vCPUs, summing to 80 s.", "BoltzTraP2, band interpolation and Boltzmann transport, 3 runs (9 atoms, 6 bands): from 4 s (108 irreducible k-points) to 5 s (247 irreducible k-points) on 4 vCPUs (AMD EPYC), summing to 14 s.", "Together these used 26 vCPU-minutes."]}}